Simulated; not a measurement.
{"material": "amorphous Al₈₄La₈Si₈ oxide", "nominal_atomic_percent": {"Al": 33.07, "La": 3.15, "O": 60.63, "Si": 3.15}, "how_its_cells_were_made": "The learned potential PET-MAD-S 1.6 cooled 6 melts of about 100 atoms (starting temperature 3100 to 3700 K) at 68 to 82 K/ps, with its pressure corrected to DFT's, to 45% of their starting temperature, and then to 300 K in a few ps. VASP, in r²SCAN+rVV10 without spin, then relaxed each glass's atoms and volume at 0 K. Springs kept the hot anions from pairing. So fast a quench leaves more disorder than a real glass has, and the composition may really crystallise or unmix.", "cell": "Number 1 of 6. One cell's values scatter about the glass's.", "atoms_in_the_cell": {"Al": 33, "La": 3, "O": 60, "Si": 3}, "structure": {"method": "A learned potential's quench, last relaxed in r²SCAN+rVV10 by our DFT code.", "cubic_cell_side_angstrom": 10.265, "positions_angstrom": {"Al": [[10.18, 6.26, 4.05], [8.65, 9.3, 0.58], [5.97, 9.84, 5.83], [7.93, 4.16, 2.78], [7.89, 3.72, 9.91], [8.86, 6.56, 1.19], [2.03, 4.7, 2.35], [2.92, 9.93, 4.82], [0.01, 6.35, 7.2], [0.31, 9.41, 2.63], [7.59, 1.4, 2.11], [7.84, 4.9, 5.61], [6.35, 7.52, 1.17], [2.42, 6.8, 5.69], [4.95, 4.2, 8.9], [9.34, 9.36, 7.89], [3.97, 6.74, 0.22], [1.87, 9.28, 7.54], [3.64, 7.95, 2.93], [2.99, 2.49, 0.48], [2.48, 3.71, 4.92], [5.68, 9.9, 2.76], [0.34, 3.11, 7.71], [4.73, 2.69, 3.22], [2.6, 6.39, 8.35], [4.67, 5.35, 6.07], [0.77, 0.77, 9.88], [0.6, 4.65, 9.88], [1.33, 7.29, 1.09], [2.71, 0.33, 2.1], [6.66, 7.31, 4.18], [5.03, 5.37, 2.58], [7.02, 1.03, 9.43]], "La": [[7.12, 6.79, 8.08], [3.53, 1.82, 7.23], [10.23, 1.85, 4.57]], "O": [[8.3, 4.79, 1.16], [3.85, 2.62, 4.79], [6.17, 4.08, 3.07], [0.61, 9.76, 8.66], [7.18, 0.74, 6.24], [6.62, 4.72, 9.19], [2.27, 0.83, 0.46], [9.36, 2.18, 6.84], [9.54, 3.7, 9.21], [5.91, 8.77, 7.27], [1.49, 0.39, 3.48], [3.77, 6.61, 6.97], [7.41, 2.18, 0.49], [9.53, 9.67, 6.19], [2.37, 7.39, 9.83], [5.0, 6.79, 3.63], [7.78, 7.63, 0.11], [8.11, 7.72, 5.19], [9.26, 7.62, 7.96], [0.75, 6.02, 5.56], [8.82, 5.32, 6.97], [1.56, 7.56, 7.22], [8.62, 2.55, 2.93], [4.18, 2.76, 9.51], [5.52, 0.24, 9.24], [1.78, 3.9, 0.73], [9.95, 0.3, 0.98], [3.44, 9.53, 8.23], [0.07, 8.07, 4.05], [1.88, 0.12, 6.18], [9.79, 8.16, 1.48], [3.74, 4.22, 2.6], [5.15, 7.83, 9.51], [1.95, 8.81, 1.93], [6.23, 9.07, 4.26], [3.67, 1.86, 2.01], [7.34, 3.27, 5.68], [4.75, 4.0, 7.16], [1.32, 3.62, 3.61], [4.37, 0.17, 5.77], [1.15, 5.19, 8.21], [3.22, 5.29, 5.03], [3.03, 6.56, 1.82], [2.81, 8.11, 4.58], [8.28, 10.03, 9.17], [0.08, 6.18, 0.2], [1.53, 3.11, 6.31], [5.44, 6.03, 1.01], [8.74, 5.14, 4.08], [1.28, 2.12, 8.81], [0.77, 6.0, 2.56], [6.34, 5.91, 5.64], [7.21, 2.35, 8.28], [3.89, 9.87, 3.25], [3.77, 5.43, 9.32], [7.47, 7.01, 2.55], [6.03, 1.38, 3.0], [7.29, 9.97, 1.56], [5.05, 8.55, 1.73], [9.09, 10.07, 3.66]], "Si": [[4.95, 9.16, 8.58], [9.15, 8.91, 4.84], [7.72, 2.15, 6.75]]}}, "density": {"method": "The volume that VASP's r²SCAN+rVV10 gave after the learned potential's quench.", "known_error": "It was 4% from the measured density (root mean square) in 45 oxide glasses and dense films.", "g_per_cm3": 3.61}, "thermal_conductivity": {"method": "Calculated by the harmonic theory of Allen and Feldman, in r²SCAN+rVV10 without spin, by our plane-wave PAW DFT code. That relaxed the cell's atoms again at its volume, to 0.003 eV/Å, and found its force constants by perturbation theory, at 500 eV and Γ. They were interpolated to 4×4×4 wavevectors, with the long-ranged forces of the Born charges. A mode's diffusivity sums its couplings to the others by the heat flux, and we gave that sum's delta function a Gaussian's standard deviation of 1.5 meV, which is four spacings of the lower half of the modes. The modes have Bose–Einstein statistics, and the structure is frozen at every temperature. Anharmonicity, the long free paths of sound waves, any electrons' heat and a film's interfaces are left out.", "known_error": "It usually reads low, and it failed its check on films. For about 55 bulk oxide glasses at room temperature, it gave a median 0.8 of the measured value, and 0.65 to 1.1 for eight in ten. About a quarter of those were measured as diffusivities, which we multiplied by our own heat capacities. For 19 oxide and nitride films the median was 0.8 too, but that range was 0.5 to 1.6, and it predicted the changes between one laboratory's films no better than assuming none. In–Zn and In–Ga–Zn oxides read 0.45 to 0.75, and no oxide of Hf or Zr could be checked. Other temperatures are nearly unchecked, and the cold values can be much lower still, as Si₃N₄'s was at 100 K.", "at_300_k_w_per_m_k": 1.36, "along_x_y_and_z_at_300_k_w_per_m_k": [1.4, 1.27, 1.4], "by_temperature_w_per_m_k": {"100 K": 0.522, "150 K": 0.824, "200 K": 1.06, "250 K": 1.23, "300 K": 1.36, "400 K": 1.52, "500 K": 1.62, "600 K": 1.67}}, "dielectric_response": {"method": "Perturbation theory in r²SCAN+rVV10 by our DFT code, on a shifted 2×2×2 mesh, with the ions' part from the harmonic modes at Γ. One soft mode can dominate that part in a cell.", "known_error": "These weren't themselves checked against measurements. In 356 oxide cells both constants were a median 2% above those of a method in VASP, whose static constant erred by about 25% against measured oxides. That one was 1.6 to 1.8 times too high for five of nine films with much La or Zr, and only 0.4 to 0.6 of the four highest measured constants, those of Nb₂O₅, SrTa₂O₆, LaLuO₃ and a bismuth borate.", "electronic_dielectric_constant": 2.98, "static_dielectric_constant": 10.2, "mean_born_charges_e": {"Al": 2.8, "La": 3.95, "O": -1.89, "Si": 3.12}}, "run_times": ["r²SCAN+rVV10 relaxation, perturbation theory with a field and Allen–Feldman sums in our DFT code (99 atoms): 341 s on 16 vCPUs (AMD EPYC)."]}